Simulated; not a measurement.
{"formula": "CoCr2Se3S", "space_group": "Cm", "property": "effective masses", "method": {"name": "r²SCAN without spin–orbit coupling or phonons, as the bare bands' conductivity masses, averaged over each edge's carriers at 300 K", "program": "The DFT code and BoltzTraP2 26.3.1", "known_error": "We have no test on magnets or on bands as narrow as its electrons', whose masses depend strongly on the functional, and whose real carriers often hop as small polarons."}, "notes": ["A carrier's mass is the harmonic mean over directions.", "The distance to the next band is the least at one k-point, among the states within 0.1 eV of the edge.", "The moments are held in their order, which a real crystal may have lost at 300 K. Another order, even of nearly the same energy, can halve or double a heavy mass.", "Values are capped at 50 mₑ. A heavier mass is only rough, and the interpolation's noise can make it far too light.", "The remaining notes are on the crystal's structure and ground state.", "r²SCAN's large moments can open a gap in a chalcogenide or pnictide of Fe, Co or Ni that is really a metal, as FeSe is, though a real gap may also be over twice as wide.", "r²SCAN can choose the wrong magnetic order, or give one to a crystal that really has none."], "caution": "Some of these results are doubtful; see the notes after them.", "structure": {"cell": {"a": 13.128, "b": 3.608, "c": 6.187, "beta": 118.71}, "sites": [["Co", "2a", 0, 0, 0], ["Cr", "2a", 0.2511, 0, 0.2605], ["Cr", "2a", 0.7366, 0, 0.6968], ["Se", "2a", 0.361, 0, 0.0139], ["Se", "2a", 0.6276, 0, 0.9507], ["Se", "2a", 0.8776, 0, 0.5347], ["S", "2a", 0.1249, 0, 0.4349]], "relaxed_in": "r²SCAN", "starting_structure": "a calculated one from the Materials Project"}, "values": {"electron_mass_mₑ": 7.0, "electron_masses_by_direction_mₑ": {"along b": 3.1, "along a": 9.3, "normal to the ab plane": "over 50"}, "electron_density_of_states_mass_mₑ": 10, "effective_density_of_conduction_states_at_300_K_per_cm3": 8.1e+20, "distance_to_the_next_conduction_band_of_its_spin_eV": 0.36, "hole_mass_mₑ": 0.9, "hole_masses_by_direction_mₑ": {"along b": 0.62, "at 4° from the normal to the ab plane": 0.85, "at 4° from a": 1.8}, "hole_density_of_states_mass_mₑ": 1.7, "effective_density_of_valence_states_at_300_K_per_cm3": 5.4e+19, "distance_to_the_next_valence_band_of_its_spin_eV": 0.0}, "ground_state": {"method": "r²SCAN", "program": "dft", "energy_above_hull_meV_per_atom": 43, "magnetic_order": "antiferromagnetic"}, "notes_on_the_results": {"notes": ["Electrons: 3.12 mₑ along b, 9.29 along a and 290 normal to the ab plane, with a harmonic mean of 6.95. Their density-of-states mass, with all bands and valleys, is 10.2 mₑ. At the edge's own wavevector, the next band of its spin lies 0.53 eV higher. Among the states within 0.1 eV of the edge, that vertical distance falls to about 0.36 eV.", "The gap of these bands, 0.41 eV, is well under HSE06's, 1.48, but HSE06 can overstate the gaps of such compounds, so either may be the nearer.", "The real crystal may be a metal, without these band edges.", "The magnetic cell is twice as large as the crystal's primitive cell. That folds the bands, so the next band can be the same one, brought from another wavevector."]}, "run_times": {"this_property": ["r²SCAN single point with band energies, 7 runs (14 atoms, 180 k-points, spin-polarised): from 19 s (bands at 2 k-points) to 99 s (bands at 320 k-points) on 16 vCPUs (AMD EPYC), summing to 7.5 min.", "BoltzTraP2, band interpolation and Boltzmann transport (14 atoms, 10 bands, 650 irreducible k-points): 36 s on 4 vCPUs (AMD EPYC).", "Together these used 2.1 vCPU-hours."]}}